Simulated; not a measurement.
{"material": "amorphous Ge₀.₉Al₀.₁O₁.₆₇N₀.₁₉ on Si", "family": "amorphous insulators on silicon, germanium and other cubic channels", "design": {"channel": "Si", "host": "Ge", "guest": "Al", "share": 0.1, "nitrogen": 0.1}, "what": "one periodic stack of amorphous Ge₀.₉Al₀.₁O₁.₆₇N₀.₁₉ and Si(001), with two interfaces", "formula": "Al4Ge40N10O87Si88", "method": "A stack is periodic, with two abrupt interfaces on Si(001), and has no native oxide, interlayer, hydrogen or fixed charge. The insulator has just enough extra anions to take the electrons of the faces' cut bonds. The insulator was melted and quenched between the faces by the learned potential PET-MAD, with every mass set to 25 u, under restraints that keep the channel whole, its back bonds free of anions, the anions apart and the film unpolarised. Then r²SCAN relaxed it for up to about eight steps at one k-point, with the channel's inner planes held, and lined up the two sides by the potentials at their atoms. The insulator's edges are medians over 6 cells of the glass alone, which PET-MAD quenched and r²SCAN relaxed. They are from PBE0 with 1/ε∞ of exact exchange, in one snapshot of PET-MAD's zero-point and 300 K vibrations. The channel's edges are HSE06's at r²SCAN's lattice, with the valence edge raised as spin–orbit coupling raises r²SCAN's. The code is our DFT code, but for the channel's lattice and spin–orbit shift and the glass's ε∞, which are VASP's.", "check_against_measurements": {"summary": "This method failed its check, against internal photoemission from one group on 12 channels and photoemission from seven groups on silicon. Between channels, a change in the insulator's conduction edge over the channel's valence edge was 0.68 eV off (root mean square), where 0.5 was allowed and predicting no change gives 0.70. A change of insulator was 0.69 eV off for electrons, against 0.64, and 0.87 for holes, against 0.92. Without silica, both were about twice as far off as predicting no change. Against internal photoemission, the conduction edges of insulators other than silica lay 0.5 eV too low on silicon, on average, and 0.5 eV too high on germanium. Barriers for holes were 0.7 eV too high on average, and Al₂O₃'s and HfO₂'s on silicon 0.9 to 2.3 eV too high. Nine of the alloy channels weren't compared, SiGe among them. The channel's gap, which the barrier for electrons subtracts, is unchecked, as are the density, the permittivity and the bonds.", "properties": {}}, "caveats": ["The potential feels no long-range field, and it sets where the ions near the interface end up, and so the interface's dipole. Melting eight pairs again in r²SCAN moved their mean barriers by up to 0.7 eV, and the standard errors leave that out.", "A stack has a gap if r²SCAN gives it over 0.3 eV at its one k-point. The others are averaged in, and the mean is unsound if they are the majority.", "By our own rule, a cell is partly crystallised if its cations' strongest Bragg peak is over half a perfect crystal's. Glassy ones have 0.15 to 0.4 of it, and some lie between.", "The hybrid's gaps of these glasses can miss those of real films by about 2 eV either way. Silica's is 9.9 eV against a measured 8.9 (Afanas'ev and Stesmans, 2000)."], "this_stack": {"electron_barrier_ev": 1.254, "hole_barrier_ev": 3.387, "r2scan_gap_at_one_k_point_ev": 0.4}, "mean_of_all_stacks": {"electron_barrier_ev": null, "hole_barrier_ev": null, "percent_with_a_gap": 10.0}, "partly_crystallised": false, "strongest_bragg_peak_of_the_cations": 0.231, "mean_atom_of_the_channel_faces": {"bonds_to_insulator_anions": 2.062, "bonds_to_insulator_cations": 0.0, "bonds_along_the_face": 0.0, "share_with_under_four_bonds": 0.0}, "largest_force_left_ev_angstrom": 0.06, "quench_ps": 14.4, "structure_from_learned_potential": {"lattice_angstrom": [[10.88, 0.0, 0.0], [0.0, 10.88, 0.0], [0.0, 0.0, 33.395]], "sites_fractional": [["Si", 0.0214, 0.0103, 0.4111], ["Si", 0.2233, 0.2245, 0.4088], ["Si", 0.0373, 0.5284, 0.41], ["Si", 0.2421, 0.7468, 0.4157], ["Si", 0.5101, 0.0179, 0.4044], ["Si", 0.7049, 0.2377, 0.4103], ["Si", 0.5104, 0.5305, 0.4009], ["Si", 0.7211, 0.7291, 0.4056], ["Si", 0.1249, 0.3752, 0.3683], ["Si", 0.3686, 0.1271, 0.3659], ["Si", 0.128, 0.8753, 0.3658], ["Si", 0.3675, 0.637, 0.3624], ["Si", 0.6192, 0.3792, 0.3644], ["Si", 0.87, 0.1273, 0.3738], ["Si", 0.6216, 0.8752, 0.3651], ["Si", 0.8788, 0.6249, 0.3701], ["Si", 0.9948, 0.2492, 0.3287], ["Si", 0.2497, 0.9992, 0.3251], ["Si", 0.9992, 0.75, 0.3267], ["Si", 0.2493, 0.4981, 0.3257], ["Si", 0.4961, 0.2505, 0.3253], ["Si", 0.7535, 0.0028, 0.3277], ["Si", 0.4993, 0.7532, 0.3239], ["Si", 0.755, 0.5005, 0.3267], ["Si", 0.125, 0.125, 0.2851], ["Si", 0.375, 0.375, 0.2851], ["Si", 0.125, 0.625, 0.2851], ["Si", 0.375, 0.875, 0.2851], ["Si", 0.625, 0.125, 0.2851], ["Si", 0.875, 0.375, 0.2851], ["Si", 0.625, 0.625, 0.2851], ["Si", 0.875, 0.875, 0.2851], ["Si", 0.0, 0.0, 0.2443], ["Si", 0.25, 0.25, 0.2443], ["Si", 0.0, 0.5, 0.2443], ["Si", 0.25, 0.75, 0.2443], ["Si", 0.5, 0.0, 0.2443], ["Si", 0.75, 0.25, 0.2443], ["Si", 0.5, 0.5, 0.2443], ["Si", 0.75, 0.75, 0.2443], ["Si", 0.125, 0.375, 0.2036], ["Si", 0.375, 0.125, 0.2036], ["Si", 0.125, 0.875, 0.2036], ["Si", 0.375, 0.625, 0.2036], ["Si", 0.625, 0.375, 0.2036], ["Si", 0.875, 0.125, 0.2036], ["Si", 0.625, 0.875, 0.2036], ["Si", 0.875, 0.625, 0.2036], ["Si", 0.0, 0.25, 0.1629], ["Si", 0.25, 0.0, 0.1629], ["Si", 0.0, 0.75, 0.1629], ["Si", 0.25, 0.5, 0.1629], ["Si", 0.5, 0.25, 0.1629], ["Si", 0.75, 0.0, 0.1629], ["Si", 0.5, 0.75, 0.1629], ["Si", 0.75, 0.5, 0.1629], ["Si", 0.125, 0.125, 0.1222], ["Si", 0.375, 0.375, 0.1222], ["Si", 0.125, 0.625, 0.1222], ["Si", 0.375, 0.875, 0.1222], ["Si", 0.625, 0.125, 0.1222], ["Si", 0.875, 0.375, 0.1222], ["Si", 0.625, 0.625, 0.1222], ["Si", 0.875, 0.875, 0.1222], ["Si", 0.0015, 0.9978, 0.0805], ["Si", 0.2484, 0.2493, 0.0805], ["Si", 0.0002, 0.4988, 0.0812], ["Si", 0.2564, 0.742, 0.0834], ["Si", 0.5003, 0.998, 0.0809], ["Si", 0.7537, 0.2485, 0.0817], ["Si", 0.5014, 0.4998, 0.0808], ["Si", 0.751, 0.7488, 0.0794], ["Si", 0.1249, 0.3755, 0.0392], ["Si", 0.3689, 0.1191, 0.0403], ["Si", 0.1308, 0.8625, 0.0445], ["Si", 0.3743, 0.62, 0.0394], ["Si", 0.6302, 0.3762, 0.0415], ["Si", 0.8757, 0.1231, 0.0393], ["Si", 0.6242, 0.8729, 0.0384], ["Si", 0.8748, 0.6187, 0.0388], ["Si", 0.981, 0.269, 0.9993], ["Si", 0.2682, 0.9615, 0.0024], ["Si", 0.0268, 0.724, 0.0025], ["Si", 0.2296, 0.5173, 0.9968], ["Si", 0.5139, 0.236, 0.0049], ["Si", 0.7207, 0.0298, 0.9994], ["Si", 0.4829, 0.7583, 0.9986], ["Si", 0.7716, 0.4738, 0.9963], ["O", 0.5551, 0.4043, 0.6009], ["Ge", 0.3411, 0.1375, 0.8885], ["Ge", 0.3749, 0.8628, 0.8428], ["Ge", 0.8131, 0.7052, 0.6518], ["N", 0.8607, 0.0409, 0.5746], ["O", 0.1572, 0.9916, 0.7488], ["O", 0.126, 0.622, 0.986], ["O", 0.794, 0.008, 0.6594], ["Ge", 0.4144, 0.9181, 0.93], ["Ge", 0.0812, 0.8595, 0.4846], ["O", 0.0111, 0.4794, 0.4555], ["O", 0.9774, 0.9405, 0.4525], ["N", 0.453, 0.3274, 0.676], ["O", 0.4095, 0.8706, 0.5877], ["O", 0.7667, 0.002, 0.9549], ["Ge", 0.9803, 0.52, 0.8039], ["O", 0.1901, 0.2403, 0.6682], ["O", 0.3282, 0.9047, 0.5154], ["N", 0.3761, 0.8635, 0.9803], ["O", 0.7673, 0.7953, 0.4462], ["O", 0.5279, 0.6872, 0.7222], ["O", 0.614, 0.1325, 0.9927], ["O", 0.2487, 0.8313, 0.6936], ["O", 0.9001, 0.9574, 0.7335], ["O", 0.8329, 0.8, 0.6111], ["O", 0.2858, 0.6948, 0.5604], ["Ge", 0.2038, 0.3338, 0.7947], ["N", 0.226, 0.3282, 0.7403], ["O", 0.5433, 0.6782, 0.962], ["Al", 0.1592, 0.0279, 0.8034], ["O", 0.0333, 0.9459, 0.8215], ["N", 0.0364, 0.378, 0.7862], ["Ge", 0.4235, 0.7051, 0.5876], ["O", 0.9738, 0.0095, 0.9143], ["Ge", 0.7921, 0.1013, 0.5287], ["O", 0.0367, 0.487, 0.5407], ["Ge", 0.5414, 0.1795, 0.6803], ["N", 0.4071, 0.0371, 0.8523], ["O", 0.7189, 0.9914, 0.498], ["O", 0.566, 0.8813, 0.9205], ["O", 0.4975, 0.4965, 0.9065], ["O", 0.2754, 0.2746, 0.4513], ["O", 0.6634, 0.6248, 0.6488], ["O", 0.7121, 0.3037, 0.4539], ["O", 0.7853, 0.3904, 0.6494], ["O", 0.6339, 0.6611, 0.7909], ["Ge", 0.4114, 0.8451, 0.4762], ["Ge", 0.7384, 0.6578, 0.8305], ["O", 0.2638, 0.6934, 0.757], ["O", 0.1987, 0.8581, 0.4475], ["O", 0.6922, 0.2283, 0.5326], ["Ge", 0.9342, 0.4437, 0.6547], ["O", 0.4331, 0.8977, 0.748], ["O", 0.1731, 0.0023, 0.9672], ["O", 0.6205, 0.6218, 0.416], ["O", 0.3612, 0.2978, 0.8886], ["Al", 0.5291, 0.0395, 0.7469], ["O", 0.7758, 0.7773, 0.6964], ["Ge", 0.356, 0.3936, 0.4745], ["O", 0.8749, 0.3683, 0.9866], ["O", 0.0346, 0.7679, 0.884], ["O", 0.9876, 0.1837, 0.7271], ["O", 0.2732, 0.4675, 0.8143], ["Ge", 0.5671, 0.0432, 0.8353], ["Ge", 0.6906, 0.6017, 0.5433], ["O", 0.1456, 0.6314, 0.418], ["Ge", 0.0296, 0.0326, 0.7162], ["Ge", 0.9993, 0.7958, 0.8333], ["Ge", 0.7764, 0.9524, 0.6103], ["Ge", 0.3154, 0.2608, 0.7005], ["Al", 0.1642, 0.2649, 0.6165], ["O", 0.5503, 0.7859, 0.4942], ["O", 0.4732, 0.314, 0.9663], ["O", 0.7971, 0.8334, 0.9014], ["Al", 0.6803, 0.4758, 0.6213], ["O", 0.9449, 0.1388, 0.5126], ["O", 0.5502, 0.6396, 0.5654], ["N", 0.0745, 0.6511, 0.8121], ["O", 0.0454, 0.2235, 0.9578], ["O", 0.6726, 0.6374, 0.8775], ["O", 0.2023, 0.1825, 0.8118], ["Ge", 0.5625, 0.7852, 0.7654], ["O", 0.4214, 0.6624, 0.6386], ["O", 0.3069, 0.314, 0.5978], ["O", 0.3944, 0.079, 0.9352], ["N", 0.538, 0.1468, 0.6272], ["O", 0.413, 0.1294, 0.7167], ["O", 0.2759, 0.4647, 0.9534], ["Ge", 0.9458, 0.8525, 0.9177], ["Ge", 0.6331, 0.3373, 0.4991], ["Ge", 0.2409, 0.8566, 0.5597], ["O", 0.7282, 0.5189, 0.9518], ["O", 0.6751, 0.4915, 0.5054], ["O", 0.7757, 0.5285, 0.5811], ["Ge", 0.0189, 0.0595, 0.5543], ["O", 0.8305, 0.5221, 0.8202], ["O", 0.5498, 0.8786, 0.6627], ["Ge", 0.5352, 0.7191, 0.6714], ["O", 0.6284, 0.9451, 0.5903], ["O", 0.5594, 0.1184, 0.7901], ["O", 0.989, 0.4354, 0.7034], ["O", 0.1094, 0.1536, 0.5834], ["Ge", 0.762, 0.9397, 0.7064], ["O", 0.6106, 0.1231, 0.416], ["O", 0.3536, 0.6967, 0.8354], ["O", 0.4481, 0.9703, 0.4452], ["O", 0.6431, 0.0977, 0.7112], ["O", 0.2519, 0.4982, 0.4945], ["O", 0.7707, 0.7311, 0.5264], ["N", 0.0996, 0.9246, 0.5341], ["Ge", 0.3987, 0.3929, 0.9286], ["O", 0.0773, 0.0042, 0.6678], ["Ge", 0.2156, 0.9301, 0.6531], ["O", 0.2647, 0.901, 0.8034], ["Ge", 0.246, 0.6274, 0.8051], ["O", 0.4711, 0.3261, 0.504], ["Ge", 0.4932, 0.9783, 0.6212], ["O", 0.3252, 0.8427, 0.8941], ["O", 0.4458, 0.4614, 0.4377], ["O", 0.5302, 0.8655, 0.8187], ["Ge", 0.9332, 0.3813, 0.5632], ["Ge", 0.6136, 0.5924, 0.9237], ["O", 0.9355, 0.6046, 0.6498], ["N", 0.6918, 0.0683, 0.8674], ["O", 0.6567, 0.9115, 0.7488], ["O", 0.1205, 0.1211, 0.4205], ["Ge", 0.7023, 0.8338, 0.4927], ["Ge", 0.0592, 0.3248, 0.732], ["O", 0.1673, 0.8667, 0.6078], ["Ge", 0.2736, 0.8531, 0.7458], ["O", 0.0626, 0.7016, 0.4956], ["Ge", 0.7002, 0.9636, 0.9072], ["O", 0.1797, 0.1244, 0.8902], ["O", 0.3719, 0.7254, 0.4416], ["O", 0.0316, 0.3774, 0.6174], ["O", 0.8433, 0.7758, 0.8214], ["Ge", 0.4497, 0.2996, 0.6194], ["O", 0.9655, 0.7965, 0.9657], ["Ge", 0.095, 0.5442, 0.4964], ["Ge", 0.0954, 0.0925, 0.9327], ["O", 0.3414, 0.0236, 0.6429]]}, "structure_after_r2scan": {"lattice_angstrom": [[10.88, 0.0, 0.0], [0.0, 10.88, 0.0], [0.0, 0.0, 33.395]], "sites_fractional": [["Si", 0.0257, 0.011, 0.4119], ["Si", 0.226, 0.2256, 0.4093], ["Si", 0.0399, 0.5301, 0.4101], ["Si", 0.2411, 0.7518, 0.4156], ["Si", 0.5101, 0.0199, 0.4059], ["Si", 0.7062, 0.2375, 0.4106], ["Si", 0.515, 0.5313, 0.402], ["Si", 0.7258, 0.7293, 0.4059], ["Si", 0.1251, 0.3742, 0.3692], ["Si", 0.3704, 0.1281, 0.3667], ["Si", 0.1299, 0.8757, 0.3649], ["Si", 0.3744, 0.6291, 0.3604], ["Si", 0.6215, 0.3792, 0.364], ["Si", 0.8713, 0.1264, 0.3735], ["Si", 0.6226, 0.8762, 0.367], ["Si", 0.8811, 0.6254, 0.3704], ["Si", 0.9958, 0.2491, 0.3287], ["Si", 0.2522, 0.0013, 0.3253], ["Si", 0.0003, 0.7495, 0.3267], ["Si", 0.2468, 0.4961, 0.3258], ["Si", 0.4967, 0.2508, 0.3255], ["Si", 0.7524, 0.0021, 0.328], ["Si", 0.5017, 0.7559, 0.3244], ["Si", 0.7563, 0.5021, 0.3268], ["Si", 0.125, 0.125, 0.2851], ["Si", 0.375, 0.375, 0.2851], ["Si", 0.125, 0.625, 0.2851], ["Si", 0.375, 0.875, 0.2851], ["Si", 0.625, 0.125, 0.2851], ["Si", 0.875, 0.375, 0.2851], ["Si", 0.625, 0.625, 0.2851], ["Si", 0.875, 0.875, 0.2851], ["Si", 0.0, 0.0, 0.2443], ["Si", 0.25, 0.25, 0.2443], ["Si", 0.0, 0.5, 0.2443], ["Si", 0.25, 0.75, 0.2443], ["Si", 0.5, 0.0, 0.2443], ["Si", 0.75, 0.25, 0.2443], ["Si", 0.5, 0.5, 0.2443], ["Si", 0.75, 0.75, 0.2443], ["Si", 0.125, 0.375, 0.2036], ["Si", 0.375, 0.125, 0.2036], ["Si", 0.125, 0.875, 0.2036], ["Si", 0.375, 0.625, 0.2036], ["Si", 0.625, 0.375, 0.2036], ["Si", 0.875, 0.125, 0.2036], ["Si", 0.625, 0.875, 0.2036], ["Si", 0.875, 0.625, 0.2036], ["Si", 0.0, 0.25, 0.1629], ["Si", 0.25, 0.0, 0.1629], ["Si", 0.0, 0.75, 0.1629], ["Si", 0.25, 0.5, 0.1629], ["Si", 0.5, 0.25, 0.1629], ["Si", 0.75, 0.0, 0.1629], ["Si", 0.5, 0.75, 0.1629], ["Si", 0.75, 0.5, 0.1629], ["Si", 0.125, 0.125, 0.1222], ["Si", 0.375, 0.375, 0.1222], ["Si", 0.125, 0.625, 0.1222], ["Si", 0.375, 0.875, 0.1222], ["Si", 0.625, 0.125, 0.1222], ["Si", 0.875, 0.375, 0.1222], ["Si", 0.625, 0.625, 0.1222], ["Si", 0.875, 0.875, 0.1222], ["Si", 0.0009, 0.9985, 0.0808], ["Si", 0.2482, 0.25, 0.0809], ["Si", 0.9993, 0.4996, 0.0816], ["Si", 0.2556, 0.7424, 0.0834], ["Si", 0.499, 0.9994, 0.0811], ["Si", 0.7538, 0.2486, 0.0818], ["Si", 0.5011, 0.4999, 0.081], ["Si", 0.7502, 0.7498, 0.0801], ["Si", 0.1243, 0.3766, 0.04], ["Si", 0.368, 0.1215, 0.0402], ["Si", 0.1293, 0.8637, 0.0448], ["Si", 0.3739, 0.6203, 0.0394], ["Si", 0.6302, 0.3768, 0.0419], ["Si", 0.8758, 0.123, 0.0391], ["Si", 0.6239, 0.8743, 0.0391], ["Si", 0.8732, 0.62, 0.0395], ["Si", 0.9809, 0.2713, 0.0004], ["Si", 0.2678, 0.9636, 0.0034], ["Si", 0.025, 0.7247, 0.0036], ["Si", 0.2265, 0.5192, 0.998], ["Si", 0.5143, 0.2373, 0.0054], ["Si", 0.7186, 0.0305, 0.0003], ["Si", 0.4832, 0.7609, 1.0], ["Si", 0.772, 0.4742, 0.9976], ["O", 0.56, 0.4047, 0.6028], ["Ge", 0.3403, 0.1417, 0.8894], ["Ge", 0.3722, 0.8719, 0.8432], ["Ge", 0.8129, 0.7116, 0.6515], ["N", 0.8607, 0.042, 0.5739], ["O", 0.1503, 0.0031, 0.7493], ["O", 0.1242, 0.6241, 0.9863], ["O", 0.7888, 0.0126, 0.6579], ["Ge", 0.4125, 0.9207, 0.9308], ["Ge", 0.0879, 0.863, 0.4857], ["O", 0.0158, 0.4834, 0.4562], ["O", 0.9821, 0.9422, 0.4535], ["N", 0.4574, 0.3273, 0.6769], ["O", 0.4051, 0.8662, 0.5883], ["O", 0.763, 0.999, 0.9557], ["Ge", 0.9774, 0.525, 0.8043], ["O", 0.1941, 0.2473, 0.6689], ["O", 0.3253, 0.8773, 0.5154], ["N", 0.3772, 0.8669, 0.9813], ["O", 0.7775, 0.7904, 0.4468], ["O", 0.5284, 0.6902, 0.7231], ["O", 0.6124, 0.1328, 0.9922], ["O", 0.245, 0.84, 0.6949], ["O", 0.8946, 0.973, 0.7328], ["O", 0.8276, 0.8032, 0.61], ["O", 0.2757, 0.6868, 0.5658], ["Ge", 0.2026, 0.3404, 0.7958], ["N", 0.2288, 0.3297, 0.7416], ["O", 0.5473, 0.6853, 0.9632], ["Al", 0.1529, 0.0352, 0.804], ["O", 0.0297, 0.9496, 0.8223], ["N", 0.0378, 0.3862, 0.7853], ["Ge", 0.4197, 0.6996, 0.589], ["O", 0.9722, 0.0123, 0.9164], ["Ge", 0.7961, 0.1022, 0.5276], ["O", 0.0484, 0.4847, 0.5409], ["Ge", 0.5402, 0.1765, 0.6807], ["N", 0.4057, 0.0452, 0.8519], ["O", 0.725, 0.9913, 0.4968], ["O", 0.5614, 0.8816, 0.9178], ["O", 0.4924, 0.5042, 0.9085], ["O", 0.2786, 0.2769, 0.4518], ["O", 0.6651, 0.6272, 0.6499], ["O", 0.7176, 0.3065, 0.4537], ["O", 0.7938, 0.3965, 0.651], ["O", 0.6294, 0.6645, 0.7926], ["Ge", 0.4144, 0.8426, 0.4748], ["Ge", 0.7357, 0.6599, 0.8318], ["O", 0.256, 0.7005, 0.7574], ["O", 0.2019, 0.8607, 0.4481], ["O", 0.6962, 0.2286, 0.5319], ["Ge", 0.9417, 0.4534, 0.6545], ["O", 0.431, 0.9, 0.7484], ["O", 0.1738, 0.0019, 0.9675], ["O", 0.6237, 0.6233, 0.4165], ["O", 0.3602, 0.3021, 0.8896], ["Al", 0.529, 0.0395, 0.748], ["O", 0.7778, 0.7855, 0.696], ["Ge", 0.3608, 0.3946, 0.4749], ["O", 0.876, 0.3706, 0.9869], ["O", 0.0319, 0.7727, 0.8856], ["O", 0.9848, 0.1981, 0.7238], ["O", 0.2722, 0.4747, 0.8148], ["Ge", 0.5673, 0.0503, 0.836], ["Ge", 0.6876, 0.6026, 0.5444], ["O", 0.1492, 0.633, 0.4171], ["Ge", 0.0262, 0.0452, 0.7159], ["Ge", 0.9953, 0.7999, 0.835], ["Ge", 0.7722, 0.9558, 0.6091], ["Ge", 0.3188, 0.2656, 0.7018], ["Al", 0.1678, 0.2691, 0.6173], ["O", 0.5557, 0.7859, 0.4908], ["O", 0.4748, 0.3164, 0.9666], ["O", 0.7956, 0.8374, 0.901], ["Al", 0.685, 0.4771, 0.623], ["O", 0.95, 0.1409, 0.5129], ["O", 0.5405, 0.6382, 0.5623], ["N", 0.0713, 0.6558, 0.814], ["O", 0.0482, 0.2264, 0.9592], ["O", 0.6752, 0.6361, 0.8791], ["O", 0.1959, 0.1896, 0.8132], ["Ge", 0.5602, 0.7886, 0.7668], ["O", 0.4235, 0.6586, 0.6401], ["O", 0.3109, 0.3147, 0.5982], ["O", 0.3954, 0.0825, 0.9356], ["N", 0.5365, 0.1458, 0.6276], ["O", 0.4143, 0.1297, 0.7172], ["O", 0.2721, 0.4633, 0.9549], ["Ge", 0.9422, 0.8554, 0.9196], ["Ge", 0.637, 0.3388, 0.4989], ["Ge", 0.2383, 0.8496, 0.5618], ["O", 0.7267, 0.5198, 0.9533], ["O", 0.6791, 0.4921, 0.5061], ["O", 0.7736, 0.5334, 0.5823], ["Ge", 0.0209, 0.0617, 0.5554], ["O", 0.8268, 0.5254, 0.8197], ["O", 0.5482, 0.8793, 0.6621], ["Ge", 0.5359, 0.7206, 0.6725], ["O", 0.6239, 0.9471, 0.589], ["O", 0.5618, 0.122, 0.7902], ["O", 0.0056, 0.4503, 0.702], ["O", 0.1077, 0.1609, 0.584], ["Ge", 0.7575, 0.9482, 0.7059], ["O", 0.6109, 0.1249, 0.4181], ["O", 0.3501, 0.7061, 0.835], ["O", 0.445, 0.9764, 0.4471], ["O", 0.6437, 0.0969, 0.7116], ["O", 0.2595, 0.5039, 0.4937], ["O", 0.7685, 0.7321, 0.5277], ["N", 0.1057, 0.9294, 0.5351], ["Ge", 0.3968, 0.3963, 0.9299], ["O", 0.0756, 0.0139, 0.6676], ["Ge", 0.2118, 0.9352, 0.6538], ["O", 0.2619, 0.9111, 0.8031], ["Ge", 0.2414, 0.6346, 0.8058], ["O", 0.4754, 0.3255, 0.5044], ["Ge", 0.4903, 0.978, 0.6206], ["O", 0.3195, 0.8529, 0.8941], ["O", 0.4551, 0.4625, 0.4394], ["O", 0.5275, 0.8717, 0.819], ["Ge", 0.9432, 0.3808, 0.5633], ["Ge", 0.613, 0.5947, 0.9253], ["O", 0.9374, 0.6138, 0.6492], ["N", 0.6901, 0.0749, 0.8688], ["O", 0.6549, 0.9125, 0.749], ["O", 0.1252, 0.1201, 0.4215], ["Ge", 0.7074, 0.833, 0.4921], ["Ge", 0.0629, 0.3346, 0.7316], ["O", 0.1615, 0.8691, 0.6092], ["Ge", 0.2695, 0.8605, 0.7471], ["O", 0.071, 0.7046, 0.4971], ["Ge", 0.6971, 0.9662, 0.9076], ["O", 0.179, 0.1277, 0.8914], ["O", 0.3749, 0.7283, 0.4383], ["O", 0.0376, 0.384, 0.6172], ["O", 0.84, 0.778, 0.8219], ["Ge", 0.4531, 0.3004, 0.6203], ["O", 0.9574, 0.7952, 0.9672], ["Ge", 0.1021, 0.5468, 0.4966], ["Ge", 0.0952, 0.0947, 0.9339], ["O", 0.3392, 0.0251, 0.6418]]}, "definitions": "The barrier for holes is the channel's valence edge less the insulator's, and that for electrons is the insulator's conduction edge less the channel's. By our own rule, the glass's valence edge passes over one filled level for every 20 anions, which in oxides usually puts it 0.2 to 0.7 eV under the highest, and with nitrogen can put it further. Its conduction edge passes over up to as many empty levels that are spread over fewer than ten atoms.", "notes_on_the_results": {"why_null": "Most of this design's stacks have no gap, so charge can cross their interfaces and pin the line-up. The mean barriers are left null, as are those of each stack with no gap."}, "run_times": ["r²SCAN and HSE06 on the channel's crystal in our DFT code (8 atoms): 26 s on 16 vCPUs (Intel Xeon).", "melt, quench and vibrations of the glass with PET-MAD, 6 runs (117 atoms): 1,802 to 2,969 s each on 4 vCPUs (AMD EPYC, Intel Xeon).", "r²SCAN relaxation of the glass in our DFT code, 6 runs (117 atoms): 127 to 879 s each on 16 vCPUs (AMD EPYC, Intel Xeon).", "levels of the glass in our DFT code, once with HSE06 and twice with dielectric-dependent PBE0, 6 runs (117 atoms): 381 to 1,161 s each on 16 vCPUs (AMD EPYC, Intel Xeon).", "melt and quench of the insulator on the channel with PET-MAD, 10 runs (229 atoms): 546 to 2,068 s each on 16 vCPUs (AMD EPYC, Intel Xeon).", "r²SCAN relaxation of the stack in our DFT code, 10 runs (229 atoms): 94 to 533 s each on 16 vCPUs (AMD EPYC, Intel Xeon)."]}